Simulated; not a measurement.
{"title": "Selective deposition: binding and first reactions of TiBr₄ [titanium tetrabromide] on bare TiN(100)", "notation": "A star marks what is bound to the surface.", "series": [{"series": "Selective deposition: TiBr₄ [titanium tetrabromide] on each surface", "what_changes": "the surface"}, {"series": "Selective deposition: each precursor on bare TiN(100)", "what_changes": "the precursor"}], "method": {"slab": "The slab was cut from the bulk crystal, with 4 atomic layers. The lowest 2 are held at the bulk's places. For this record DFT relaxed all but the 52 held atoms of the slab's 104 (Ti₅₂N₅₂), in a periodic cell of 10.77 by 10.77 Å at 90° (1.16 nm²) that is 25 Å high.", "dft": "Plane-wave PAW DFT, with a cutoff of 510 eV (around which the plane waves fade out), a 3×3 mesh of k-points centred on Γ, Gaussian smearing of 0.2 eV and a dipole correction. Each gas is one molecule in a box, at the same cutoff. Structures were converged on r²SCAN+rVV10's own forces, to 0.03 eV/Å unless a doubt says otherwise, by our optimiser, in which a learned potential only chooses the next point. Each energy is then a single point with a search for lower electronic states, magnetic ones included. The values in optB88-vdW, rev-vdW-DF2 and RPBE are such single points on r²SCAN+rVV10's structures, and not those methods' own minima or saddles. RPBE has no dispersion term, so can put a state that dispersion binds, as it does a large adsorbed molecule, far too high.", "search_for_poses": "Poses of the whole molecule were proposed by the learned potential PET-MAD-S 1.6.0 and another learned potential, from 208 starts and by brief heating. DFT relaxed 1 of the lowest. The bound state is the lowest that stayed whole, of those and of the reactions' own starts, and a lower one may exist.", "search_for_reactions": "The sorts of reaction were chosen by rule, from the molecule's groups and the face's sites. Each was searched with the potential PET-MAD (PET-MAD-S 1.6, learned from r²SCAN without spin), with D3(BJ) added, from many docked starts at a few sites of each kind and from the lowest poses, by climbing from half-made bonds and by driving them. DFT followed the likeliest paths of the likeliest sorts, going by their tops and by how firmly their products are held. A product is its own path's, and a lower one may lie at another site. A saddle has a negative curvature in DFT, and was followed down on both sides. No barrier was searched for between the gas, the bound state and a path's own start. A lower path, or another reaction altogether, may exist.", "warnings": "The optimiser's points go through the program's interface for dynamics, which can warn of a trajectory's energy whenever the search jumps to an unrelated structure. A real change of electronic state at a given structure shows against its single point, and is then listed as a doubt.", "states": "All of these are r²SCAN+rVV10's, unless a key names another method. An atom's number is its place in the cell, and a bonded neighbour is any atom within about 1.3 times the sum of the covalent radii, which at a saddle can be a mere contact. Energies count from the surface before the step, with any arriving gas far away. An imaginary wavenumber is from DFT's curvature along a direction that the optimiser's model gave, so its size is a lower limit. Atoms' moments are Hirshfeld's. Where a molecule has no bound empty level, its LUMO is a state of its box. A d band's centre is taken from 10 eV below the Fermi level to 5 eV above. The dipole is the whole cell's, and is positive where its positive end is on top. Lists of vibrations hold the other atoms still, and so can give a smaller imaginary one. Positions are those of the molecule and the atoms that hold it, with the vacuum along +z."}, "known_errors": ["This method's transition states missed our check against measurements: r²SCAN+rVV10 put 18 of 19, mostly of small molecules on silicon and metals, lower against the gas than experiments do, and was off by 0.38 eV on average (76% of their mean size, or 3.7 decades in a rate at 250 °C), and rev-vdW-DF2 by 0.30 eV (59%). A second check judged r²SCAN+rVV10's mean errors by pass marks that we fixed beforehand. Its measurements are mostly of small molecules, and its desorptions mostly of weakly bound ones, near 200 K. The 55 free-energy barriers to desorption from metals were 22% off, mostly too high, which passes, but is no better than guessing one value for all (rev-vdW-DF2 was 30% off, mostly too low, and misses). Without Au and Ag r²SCAN+rVV10's error is 32%, which would miss. The 31 on bare oxides and graphite were 18% off, which passes (rev-vdW-DF2 was 29% off, and misses). The 20 prefactors of desorption were 1.5 decades off, mostly too high, which only just passes, but is no better than guessing one value for all. The 16 free-energy barriers to a first reaction on metals were 26% off, mostly too low, which misses (rev-vdW-DF2 was 26% off, mostly too low, and misses). The 14 free-energy barriers to a layer's decomposition on metals were 51% off, mostly too high, which misses, and is no better than guessing one value for all (rev-vdW-DF2 was 50% off, and misses). The worst was four times too high, in a perfect layer that left its fragments no free site, and 3 more layers gave no value. The 10 chances that a precursor reacts at a collision were 4.2 decades off, too high in 8, which misses, and is no better than guessing one value for all (rev-vdW-DF2 was 4.0 decades off, too high in 8, and misses). About half of those references are our estimates from the dose that saturates a face, whereas the calculation is for its best site. The 12 chances that H₂ or CH₄ reacts at a collision with a metal were 1.6 decades off, too high in 12, which passes (rev-vdW-DF2 was 1.0 decades off, too high in 10, and passes). The 43 full layers' densities were 27% off, which misses. On metals the outcome was right for 42 of 43 molecules that react on heating, and 18 of 27 that leave whole, which misses. Another 5 of its slowest cases hadn't ended. No rate was checked for a precursor of Mo, Ru or Hf, on a native oxide, or for any precursor on a layer.", "In r²SCAN+rVV10, 39 bound states moved by 0.02 eV on average (1% of the binding), and by 0.2 eV at most. The tops of 34 fastest reactions moved by 0.11 eV (11% of the barrier): four were lower by 0.1 to 0.5 eV, and three were higher, the worst by 0.8 and 1.2 eV. Once a slower reaction's top fell by 0.5 eV, which made it the fastest. Both searches share their potentials and their rules for sites, so they can miss the same path.", "Outside the rates, energies are electronic ones, extrapolated to no smearing, with no zero-point, thermal or entropy terms and no spin–orbit coupling. They hold for this slab and coverage, and the slab's size wasn't varied for this case.", "The face is one ideal slab, without steps, defects or impurities other than any that its description names, and it carries one such molecule in each cell.", "These are calculated steps on ideal slabs, and no forecast of whether or where a film grows, even where the methods agree. A rule that we built on such steps called 22 of 50 published cases of selective deposition rightly (44%), where always saying “no selectivity” gets 25."], "binding": {"value": {"quantity": "adsorption energy, which is negative where it binds. With its sign turned it's the barrier to desorption, if none lies in the way of adsorption", "eV": {"r²SCAN+rVV10": -4.35, "optB88-vdW": -3.95, "rev-vdW-DF2": -3.79, "RPBE": -1.94}, "agreement": "The slab's 3 methods with dispersion agree on the sign, and span 0.56 eV, or 13% of r²SCAN+rVV10's value. RPBE, without dispersion, has the same sign as r²SCAN+rVV10."}, "relaxed_poses_above_the_lowest_in_r²SCAN+rVV10_eV": "0.00", "held_by": "1 bond between its Ti and the face's N and 4 bonds between its Br and the face's Ti", "shortest_distances_Å": {"its Ti to the face's N": 1.96, "its Br to the face's Ti": 2.66}, "its_most_stretched_bond": "Ti–Br, by 9%", "states": {"the surface alone": {"bonded_neighbours_Å": {"Ti89": "N76 2.00, N102 2.12, N98 2.12, N101 2.12, N97 2.12", "N102": "Ti80 2.12, Ti89 2.12, Ti81 2.12, Ti79 2.12, Ti54 2.16"}, "bader_charges_e": {"Ti89": 1.84, "N102": -1.78}, "work_function_eV": 2.79, "d_band_centres_from_the_fermi_level_eV": {"Ti89": 0.6}, "dipole_e_Å": -0.14}, "the free molecule": {"bonded_neighbours_Å": {"Ti105": "Br107 2.32, Br108 2.32, Br109 2.32, Br106 2.32", "Br106": "Ti105 2.32", "Br107": "Ti105 2.32"}, "bader_charges_e": {"Ti105": 1.87, "Br106": -0.47, "Br107": -0.47}, "homo_lumo_gap_eV": {"r²SCAN+rVV10": 3.4}}, "the bound molecule": {"bonded_neighbours_Å": {"Ti89": "N97 2.08, N76 2.11, N98 2.13, N101 2.14, N102 2.19, Br107 2.66", "N102": "Ti105 1.96, Ti54 2.07, Ti89 2.19, Ti80 2.19, Ti81 2.19, Ti79 2.19", "Ti105": "N102 1.96, Br106 2.54, Br108 2.54, Br107 2.54, Br109 2.54", "Br106": "Ti105 2.54, Ti80 2.66", "Br107": "Ti105 2.54, Ti89 2.66"}, "bader_charges_e": {"Ti89": 1.83, "N102": -1.9, "Ti105": 1.68, "Br106": -0.65, "Br107": -0.65, "sum over the atoms from the gas": -0.92}, "moments_muB": {"cell": 0.44, "Ti89": 0.0, "N102": -0.01, "Ti105": 0.46, "Br106": 0.01, "Br107": 0.01}, "work_function_eV": 4.17, "dipole_e_Å": -1.06}}, "vibrations": {"method": "r²SCAN+rVV10, harmonic, with imaginary wavenumbers written as negative", "moving_atoms": "Br4NTi", "zero_point_energy_less_the_reactants_eV": 0.03, "wavenumbers_per_cm": [564, 515, 514, 277, 277, 269, 160, 154, 125, 123, 123, 110, 110, 110, 107, 56, 56, 49]}, "positions_Å": "Ti54 8.70 10.36 10.46; N76 6.64 9.95 10.27; Ti79 9.12 8.21 12.38; Ti80 10.84 10.78 12.38; Ti81 8.27 12.50 12.38; Ti89 6.56 9.93 12.38; N97 4.52 9.52 12.33; N98 6.19 12.03 12.33; N101 7.02 7.85 12.33; N102 8.70 10.36 12.52; Ti105 8.70 10.36 14.48; Br106 11.13 10.84 15.02; Br107 6.27 9.87 15.02; Br108 8.22 12.79 15.02; Br109 9.18 7.92 15.02"}, "reactions": [{"sort": "scission of its Ti–Br bond", "equation": "TiBr₄ → TiBr₃* + Br*", "reacting_bonds": {"where_the_path's_search_began": "with the molecule's Ti brought to an N atom bonded to five Ti, and its Br to a Ti atom bonded to five N", "bonds_to_break": ["Ti105–Br108"], "pairs_that_the_search_drew_together": ["Ti105–N101", "Br108–Ti89"]}, "outcome": "One saddle was found on the path.", "values": [{"quantity": "barrier, from the bound molecule to the highest saddle", "eV": {"r²SCAN+rVV10": 0.98, "optB88-vdW": 0.96, "rev-vdW-DF2": 0.99, "RPBE": 0.9}, "agreement": "The slab's 3 methods with dispersion span 0.03 eV, or 3% of r²SCAN+rVV10's value."}, {"quantity": "energy of the highest saddle, from the reactants apart", "eV": {"r²SCAN+rVV10": -3.37, "optB88-vdW": -2.99, "rev-vdW-DF2": -2.8, "RPBE": -1.04}, "agreement": "The slab's 3 methods with dispersion agree on the sign, and span 0.57 eV, or 17% of r²SCAN+rVV10's value. RPBE, without dispersion, has the same sign as r²SCAN+rVV10."}, {"quantity": "reaction energy with all the products on the surface, from the reactants apart", "eV": {"r²SCAN+rVV10": -3.52, "optB88-vdW": -3.08, "rev-vdW-DF2": -2.87, "RPBE": -1.2}, "agreement": "The slab's 3 methods with dispersion agree on the sign, and span 0.65 eV, or 18% of r²SCAN+rVV10's value. RPBE, without dispersion, has the same sign as r²SCAN+rVV10."}], "notes": ["In rev-vdW-DF2 the atoms' moments differ much from r²SCAN+rVV10's in the saddle."], "states": [{"state": "the path's start", "is": "a minimum", "energy_eV": -4.35, "lengths_Å": {"Ti105–Br108": 2.55, "Ti105–N101": 1.96, "Br108–Ti89": 2.65}, "bonded_neighbours_Å": {"Ti89": "N98 2.07, N76 2.11, N102 2.13, N97 2.14, N101 2.19, Br108 2.65", "N101": "Ti105 1.96, Ti53 2.08, Ti89 2.19, Ti88 2.20, Ti79 2.20, Ti91 2.20", "Ti105": "N101 1.96, Br106 2.55, Br109 2.55, Br108 2.55, Br107 2.55", "Br108": "Ti105 2.55, Ti89 2.65"}, "bader_charges_e": {"Ti89": 1.84, "N101": -1.89, "Ti105": 1.67, "Br108": -0.65, "sum over the atoms from the gas": -0.95}, "moments_muB": {"cell": 0.57, "Ti89": 0.0, "N101": -0.01, "Ti105": 0.58, "Br108": 0.02}, "work_function_eV": 4.21, "dipole_e_Å": -1.08, "other_bonds_since_the_reactants": "Ti79–Br109, Ti88–Br106 and Ti91–Br107 formed"}, {"state": "the saddle", "is": "a saddle", "energy_eV": -3.37, "lengths_Å": {"Ti105–Br108": 3.96, "Ti105–N101": 1.95, "Br108–Ti89": 3.05}, "imaginary_wavenumber_per_cm": 37, "bonded_neighbours_Å": {"Ti89": "N98 2.04, N76 2.07, N97 2.12, N102 2.15, N101 2.23, Br108 3.05", "N101": "Ti105 1.95, Ti53 2.08, Ti88 2.18, Ti79 2.19, Ti91 2.21, Ti89 2.23", "Ti105": "N101 1.95, Br106 2.47, Br109 2.49, Br107 2.49", "Br108": "Ti85 2.70, Ti89 3.05"}, "bader_charges_e": {"Ti89": 1.81, "N101": -1.89, "Ti105": 1.59, "Br108": -0.68, "sum over the atoms from the gas": -1.02}, "moments_muB": {"cell": 0.84, "Ti89": 0.16, "N101": 0.0, "Ti105": 0.71, "Br108": 0.0}, "work_function_eV": 4.33, "dipole_e_Å": -1.16, "other_bonds_since_the_reactants": "Ti79–Br109, Ti85–Br108, Ti88–Br106 and Ti91–Br107 formed"}, {"state": "the path's end", "is": "a minimum", "energy_eV": -3.52, "lengths_Å": {"Ti105–Br108": 4.97, "Ti105–N101": 1.94, "Br108–Ti89": 3.99}, "bonded_neighbours_Å": {"Ti89": "N76 2.03, N98 2.03, N97 2.12, N102 2.13, N101 2.21", "N101": "Ti105 1.94, Ti53 2.07, Ti88 2.19, Ti79 2.20, Ti91 2.20, Ti89 2.21", "Ti105": "N101 1.94, Br106 2.47, Br109 2.49, Br107 2.52", "Br108": "Ti85 2.50"}, "bader_charges_e": {"Ti89": 1.78, "N101": -1.9, "Ti105": 1.54, "Br108": -0.65, "sum over the atoms from the gas": -1.05}, "moments_muB": {"cell": 1.12, "Ti89": 0.24, "N101": 0.0, "Ti105": 0.81, "Br108": 0.01}, "work_function_eV": 4.48, "dipole_e_Å": -1.26, "other_bonds_since_the_reactants": "Ti79–Br109, Ti85–Br108, Ti88–Br106 and Ti91–Br107 formed"}], "vibrations_at_its_top": {"method": "r²SCAN+rVV10, harmonic, with imaginary wavenumbers written as negative", "moving_atoms": "Br4NTi", "zero_point_energy_less_the_reactants_eV": 0.01, "wavenumbers_per_cm": [558, 505, 464, 304, 250, 245, 150, 136, 113, 110, 104, 91, 82, 69, 59, 52, 44, -29]}, "positions_Å": {"the saddle": "Ti53 7.04 7.87 10.43; N76 6.63 9.93 10.27; Ti79 9.17 8.32 12.36; Ti85 4.14 11.60 12.37; Ti88 4.89 7.45 12.36; Ti89 6.58 10.05 12.33; Ti91 7.47 5.72 12.38; N97 4.53 9.51 12.27; N98 6.24 12.06 12.26; N101 7.03 7.88 12.51; N102 8.69 10.39 12.34; Ti105 7.02 7.62 14.45; Br106 4.63 7.44 15.04; Br107 7.62 5.28 15.07; Br108 5.15 11.09 14.82; Br109 9.21 8.61 15.08", "the path's end": "Ti53 7.04 7.85 10.41; N76 6.63 9.93 10.27; Ti79 9.19 8.31 12.35; Ti85 4.12 11.60 12.45; Ti88 4.89 7.45 12.36; Ti89 6.61 10.03 12.29; Ti91 7.47 5.71 12.38; N97 4.54 9.54 12.31; N98 6.23 12.02 12.34; N101 7.04 7.87 12.48; N102 8.70 10.38 12.33; Ti105 7.06 7.70 14.41; Br106 4.68 7.66 15.05; Br107 7.58 5.32 15.06; Br108 4.11 11.66 14.95; Br109 9.28 8.62 15.06"}}], "rates": {"about": "Rates are by transition-state theory, from each named method's energies on r²SCAN+rVV10's structures, with a value for each temperature. The spread is the range of the methods' logarithms. rev-vdW-DF2 and optB88-vdW are close kin, so their agreement shows little. Gases are ideal, with their translation, rigid rotation, symmetry number and spin. Calculated vibrations are r²SCAN+rVV10's harmonic ones, of the whole molecule and of the surface's light atoms that it engages. A small imaginary one counts as real, and any under 50 cm⁻¹ is raised to that. Every site is taken to cover 0.2 nm², to match the calculated one, to ignore its neighbours and to trap each molecule that strikes it while it's empty. Desorption follows from that by detailed balance. “At once” marks a constant over kT/h, about 10¹³ s⁻¹, where this theory fails and no spread is given. A reaction's rate is how fast an unreacted site is converted for good, if that were its only reaction. A product can fall back until its by-product leaves, or until a further step uses it up, which is assumed to take a second. Only the time that a site spends unreacted is counted, so a rate can exceed that step's. The rate includes the wait for a molecule, so it can't exceed the collisions, and methods that all reach that limit may still differ on the barrier. Tunnelling, other conformers and a weakly bound molecule's free gliding are left out, so the spread isn't the whole error. These are single steps on an ideal face, and not rates of growth.", "celsius": [150, 250, 350, 450], "gas_pressure_Pa": 10, "log10_collisions_with_a_site_per_second": [4.1, 4.1, 4.0, 4.0], "the_whole_molecule": {"vibrations": "calculated", "entropy_of_adsorption_J_per_mol_K_at_250_C_and_1_bar": -199, "desorption": {"log10_prefactor_per_second_at_250_C": 18.3, "arrhenius_activation_energy_eV_at_250_C": {"r²SCAN+rVV10": 4.23, "rev-vdW-DF2": 3.67, "optB88-vdW": 3.83}, "log10_rate_constant_per_second": {"r²SCAN+rVV10": [-32.2, -22.5, -16.0, -11.3], "rev-vdW-DF2": [-25.5, -17.1, -11.4, -7.4], "optB88-vdW": [-27.4, -18.7, -12.7, -8.5], "spread": [6.7, 5.4, 4.6, 3.9]}}, "log10_share_of_sites_taken_if_it_did_not_react": {"r²SCAN+rVV10": [0.0, 0.0, 0.0, 0.0], "rev-vdW-DF2": [0.0, 0.0, 0.0, 0.0], "optB88-vdW": [0.0, 0.0, 0.0, 0.0], "spread": [0.0, 0.0, 0.0, 0.0]}}, "reactions": [{"equation": "TiBr₄ → TiBr₃* + Br*", "note": "By r²SCAN+rVV10 at 150 °C its product mostly falls back, so its rate rests on the assumed further step, and would be higher if that is quicker.", "vibrations": "calculated", "over_its_transition_state_from_the_bound_molecule": {"log10_prefactor_per_second_at_250_C": 13.3, "arrhenius_activation_energy_eV_at_250_C": {"r²SCAN+rVV10": 0.98, "rev-vdW-DF2": 0.99, "optB88-vdW": 0.96}, "log10_rate_constant_per_second": {"r²SCAN+rVV10": [1.6, 3.8, 5.4, 6.5], "rev-vdW-DF2": [1.5, 3.8, 5.3, 6.4], "optB88-vdW": [1.9, 4.1, 5.5, 6.6], "spread": [0.4, 0.3, 0.2, 0.2]}}, "log10_reverse_rate_constant_per_second": {"r²SCAN+rVV10": [10.3, 10.6, 10.8, 11.0], "rev-vdW-DF2": [11.2, 11.4, 11.5, 11.5], "optB88-vdW": [11.0, 11.2, 11.3, 11.4], "spread": [0.9, 0.8, 0.7, 0.5]}, "log10_rate_of_first_reaching_its_product_per_site_per_second": {"r²SCAN+rVV10": [1.6, 3.6, 4.0, 4.0], "rev-vdW-DF2": [1.5, 3.6, 4.0, 4.0], "optB88-vdW": [1.9, 3.8, 4.0, 4.0], "spread": [0.4, 0.2, 0.0, 0.0]}, "log10_rate_per_site_per_second": {"r²SCAN+rVV10": [-8.6, -6.8, -5.5, -4.5], "rev-vdW-DF2": [-9.7, -7.6, -6.2, -5.2], "optB88-vdW": [-9.1, -7.2, -5.8, -4.8], "spread": [1.1, 0.8, 0.7, 0.7]}}]}, "run_times": ["placing of the adsorbate's starts, by geometry alone: 2 s on 4 vCPUs (Intel Xeon).", "relaxations with a learned potential, and not DFT, 2 runs (109 atoms): 2 to 22 s each on one shared H100.", "anneals by molecular dynamics, and relaxations with a learned potential, and not DFT, 2 runs (109 atoms): 45 to 76 s each on one shared H100.", "search for poses with the learned potential PET-MAD-S 1.6.0 and D3 (109 atoms): 952 s on 16 vCPUs (AMD EPYC).", "r²SCAN+rVV10 relaxation, with the learned potential PET-MAD choosing the steps, 2 runs (104 to 109 atoms): 114 to 342 s each on 16 vCPUs (AMD EPYC, Intel Xeon).", "r²SCAN+rVV10 single point, with a search for lower electronic states, 5 runs (104 to 109 atoms): 718 to 1,983 s each on 16 vCPUs (AMD EPYC, Intel Xeon).", "r²SCAN+rVV10 relaxation of a molecule in the DFT code, with the learned potential PET-MAD choosing the steps (5 atoms): 18 s on 8 vCPUs (AMD EPYC).", "r²SCAN+rVV10 single point of a molecule in the DFT code, with a search for lower electronic states (5 atoms): 23 s on 8 vCPUs (AMD EPYC).", "search for the step's paths with the learned potential PET-MAD and D3(BJ) (109 atoms): 2,465 s on 16 vCPUs (AMD EPYC).", "r²SCAN+rVV10 search for saddles and their ends in the DFT code, with the learned potential PET-MAD choosing the steps, 2 runs (109 atoms): 1,343 to 20,758 s each on 32 vCPUs (AMD EPYC, Intel Xeon).", "r²SCAN+rVV10 single point, with a search for lower electronic states, 3 runs (109 atoms): 586 to 1,291 s each on 32 vCPUs (AMD EPYC, Intel Xeon).", "rev-vdW-DF2 single point of a molecule in the DFT code, with a search for lower electronic states (5 atoms): 23 s on 8 vCPUs (AMD EPYC).", "optB88-vdW single point of a molecule in the DFT code, with a search for lower electronic states (5 atoms): 25 s on 8 vCPUs (AMD EPYC).", "RPBE single point of a molecule in the DFT code, with a search for lower electronic states (5 atoms): 13 s on 8 vCPUs (AMD EPYC).", "rev-vdW-DF2 single point, with a search for lower electronic states (104 atoms): 510 s on 16 vCPUs (AMD EPYC).", "optB88-vdW single point, with a search for lower electronic states (104 atoms): 279 s on 16 vCPUs (AMD EPYC).", "RPBE single point, with a search for lower electronic states (104 atoms): 505 s on 16 vCPUs (AMD EPYC).", "rev-vdW-DF2 single points on 3 structures in the DFT code, with a search for lower electronic states (109 atoms): 698 s on 32 vCPUs (AMD EPYC).", "optB88-vdW single points on 3 structures in the DFT code, with a search for lower electronic states (109 atoms): 1,336 s on 32 vCPUs (Intel Xeon).", "RPBE single points on 3 structures in the DFT code, with a search for lower electronic states (109 atoms): 2,161 s on 32 vCPUs (Intel Xeon).", "r²SCAN+rVV10 force constants by finite differences in the DFT code, 3 runs (104 to 109 atoms): 288 to 2,456 s each on 16 vCPUs (AMD EPYC, Intel Xeon).", "r²SCAN+rVV10 force constants by finite differences in the DFT code (5 atoms): 84 s on 8 vCPUs (AMD EPYC).", "rev-vdW-DF2 single point, with a search for lower electronic states (109 atoms): 245 s on 32 vCPUs (Intel Xeon).", "optB88-vdW single point, with a search for lower electronic states (109 atoms): 259 s on 32 vCPUs (AMD EPYC).", "RPBE single point, with a search for lower electronic states (109 atoms): 170 s on 32 vCPUs (AMD EPYC).", "r²SCAN+rVV10 force constants by finite differences in the DFT code, 2 runs (109 atoms): 3,045 to 5,724 s each on 32 vCPUs (Intel Xeon)."]}